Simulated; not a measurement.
{"formula": "Sc3InO", "space_group": "Cmcm", "property": "relaxed structure and formation energy", "method": {"name": "r²SCAN", "program": "dft", "known_error": "On compounds other than oxides and halides in our tests, it missed measured formation enthalpies by 0.06 eV per atom and volumes by 1.6% on average. Its competing phases and elements may have used one too. Put on one zero, their energies agreed within 0.13 meV per atom in nine of ten, but about one magnetic run in fifty ended in another state."}, "notes": ["A learned potential took the relaxation's first steps, and DFT finished it. No distortion of lower symmetry was looked for, except any that an order of spins or orbitals brings, so the crystal may be unstable against one.", "The hull is built from a list of measured and predicted phases of these elements, in the same method. Most of those were relaxed by a learned potential and then loosely by DFT, which in a few left the potential's cell as it was.", "In our tests the cohesive energies of 22 transition metals missed by 0.4 eV per atom on average, and a compound carries its elements' errors in proportion.", "The states at the Fermi level are averaged over about 0.1 eV.", "A label such as Sc1 counts that element's sites, in the structure's order.", "The formation energy is relative to hcp Sc (ferromagnetic in r²SCAN, unlike the real metal; the moments lower it by about 40 meV per atom), tetragonal In and O₂ molecules."], "caution": "Some of these results are doubtful; see the notes after them.", "structure": {"cell": {"a": 3.369, "b": 11.809, "c": 9.069}, "sites": [["Sc", "4c", 0, 0.0333, 0.25], ["Sc", "8f", 0, 0.3782, 0.0368], ["In", "4c", 0, 0.7474, 0.25], ["O", "4a", 0, 0, 0]], "relaxed_in": "r²SCAN", "before_relaxation": {"source": "a calculated one from the Alexandria database", "space_group": "Cmcm", "cell": {"a": 3.386, "b": 11.821, "c": 9.147}, "sites": [["Sc", "4c", 0, 0.0322, 0.25], ["Sc", "8f", 0, 0.3775, 0.0357], ["In", "4c", 0, 0.7477, 0.25], ["O", "4a", 0, 0, 0]]}}, "values": {"formation_energy_eV_per_atom": -1.563, "energy_above_hull_meV_per_atom": 48, "cohesive_energy_eV_per_atom": 5.03, "band_gap_eV": 0.0, "states_at_fermi_level_per_eV_per_atom": 0.61, "unenhanced_sommerfeld_coefficient_mJ_per_K2_per_mol_of_atoms": 1.45, "density_g_per_cm3": 4.89, "volume_Å3_per_atom": 18.04, "magnetic_order": "none", "list_of_orders": [{"order": "parallel spins", "energy_meV_per_magnetic_atom": -1.8}, {"order": "no moments", "energy_meV_per_magnetic_atom": 0}], "dimensions_of_bonding": 3, "is_polar": false, "nearest_neighbours_Å": {"Sc–O": 2.24, "Sc–In": 2.99}, "neighbours": {"Sc1": "2 O at 2.30 Å (160° apart), 3 In (2 at 3.04 and 1 at 3.38 Å) and 10 Sc (4 at 3.15, 4 at 3.27 and 2 at 3.37 Å)", "Sc2": "2 O at 2.24 Å (98° apart), 9 Sc at 2.95 to 3.53 Å and 3 In at 2.99 Å", "In": "9 Sc (6 at 2.99, 2 at 3.04 and 1 at 3.38 Å) and 2 In at 3.37 Å", "O": "6 Sc (4 at 2.24 and 2 at 2.30 Å) [OSc₆ octahedron, angles 82 to 98°]"}, "lowest_mixture_of_other_formulas": [{"formula": "Sc9In3O2", "space_group": "P-3m1", "share_of_atoms": 0.56, "formation_energy_eV_per_atom": -1.251, "structure_is_from": "Alexandria"}, {"formula": "Sc2In", "space_group": "P6_3/mmc", "share_of_atoms": 0.24, "formation_energy_eV_per_atom": -0.477, "structure_is_from": "the Materials Project"}, {"formula": "Sc2O3", "space_group": "Ia-3", "share_of_atoms": 0.2, "formation_energy_eV_per_atom": -3.857, "structure_is_from": "the Materials Project"}], "energy_above_that_mixture_meV_per_atom": 23}, "notes_on_the_results": {"notes": ["The crystal lies 48 meV per atom above another structure of this formula, one from OQMD in space group Pm-3m. That structure has a formation energy of −1.612 eV per atom and 17.4 Å³ per atom, and is listed with 5 atoms in its primitive cell. On its own mesh of k-points, that structure's gap is zero in r²SCAN.", "This is the lowest state found from eight collinear starts. The list's distances and energies, per magnetic atom, are from rougher runs with fewer k-points, on the structure relaxed from parallel spins. With the two compared states relaxed and with the full k-points, the lowest of them loses its moments. The atoms that count as magnetic here are 2/3 of the Sc."]}, "run_times": {"relaxation_and_ground_state": ["The learned potential PET-MAD, first guess at the structure, which DFT may not use (10 atoms): 15 s on 4 vCPUs (Intel Xeon).", "r²SCAN single point, 9 runs (10 atoms): from 10 s (180 k-points, light settings) to 75 s (180 k-points, spin-polarised, light settings) on 4 vCPUs (AMD EPYC), summing to 3.9 min.", "r²SCAN single point, 7 runs (spin-polarised): from 16 s to 37 s (both of those: 20 atoms, 96 k-points, light settings) on 16 vCPUs (AMD EPYC), summing to 3.0 min.", "r²SCAN relaxation (10 atoms, 288 k-points, 6 steps): 9 s on 16 vCPUs (AMD EPYC).", "r²SCAN single point with band energies (10 atoms, 288 k-points, bands at 242 k-points): 16 s on 16 vCPUs (AMD EPYC).", "Together these used 72 vCPU-minutes."]}}